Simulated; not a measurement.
{"formula": "RbUNbO6", "space_group": "Imma", "property": "refractive index and optical absorption", "method": {"name": "r²SCAN by independent particles, moved to HSE06's gap, without excitons, local fields, phonons or spin–orbit coupling", "program": "dft", "known_error": "In our tests on 54 crystals with direct gaps over 1.2 eV, it missed the refractive index measured below the gap by 3% on average, while Abbe numbers were about a quarter too high, and absorption near the edge was often only half the measured."}, "notes": ["The onsets share the error of HSE06's gap. In our three tests on gaps that end in an empty f level, HSE06 without spin–orbit coupling lay 0 to 1.1 eV above the measured optical gap.", "Coordinates of k are in the reciprocal axes of the conventional cell.", "The remaining notes are on the crystal's structure and ground state.", "Where empty 5f levels set the gap, that in r²SCAN can be far narrower than a hybrid functional's, and we haven't tested it against measurement.", "With spin–orbit coupling a gap in r²SCAN is usually too narrow, so it needn't be nearer the real one than the gap without."], "caution": "Some of these results are doubtful; see the notes after them.", "structure": {"cell": {"a": 7.437, "b": 7.843, "c": 10.722}, "sites": [["Rb", "4e", 0, 0.25, 0.6012], ["U", "4a", 0, 0, 0], ["Nb", "4c", 0.25, 0.25, 0.25], ["O", "4e", 0, 0.25, 0.3049], ["O", "4e", 0, 0.25, 0.9254], ["O", "16j", 0.1969, 0.0688, 0.1247]], "relaxed_in": "r²SCAN", "starting_structure": "a calculated one from the Alexandria database"}, "values": {"refractive_index_at_long_wavelengths": 2.04, "electronic_permittivity": 4.18, "refractive_index_at_589_nm": 2.12, "refractive_index_at_589_nm_by_polarisation": {"along a": 2.15, "along b": 2.11, "along c": 2.1}, "birefringence_at_long_wavelengths": 0.044, "birefringence_at_589_nm": 0.052, "abbe_number": 18, "onset_of_direct_absorption_at_1_per_μm_eV": 3.97, "onset_above_band_gap_eV": 0.56, "onset_of_direct_absorption_at_10_per_μm_eV": 4.22, "direct_absorption_at_589_nm_per_μm": 0, "efficiency_of_an_ideal_solar_cell_0.5_μm_thick_by_direct_absorption_percent": 0.2}, "ground_state": {"method": "r²SCAN", "program": "dft", "energy_above_hull_meV_per_atom": 31, "magnetic_order": "none"}, "notes_on_the_results": {"notes": ["Every transition is moved up by 1.36 eV, which makes the least direct gap 3.42 eV, as in HSE06. That is also its band gap.", "The transition across r²SCAN's least direct gap, at the zone-boundary point k = (0, 0, 1), is forbidden or nearly so: its Kane energy 2|p|²/m is under 0.01 eV. The first transition at that point whose mean Kane energy is 1 eV or more lies 1.02 eV higher.", "Direct absorption that is under 1 per μm, but can still matter in a thick piece, begins at the least direct gap of 3.42 eV.", "Some polarisation reaches 1 per μm at 3.93 eV, and at 4.06 eV all of them do, a spread of 0.12 eV. By axis, it is first reached at 3.97 eV along a, 4.06 eV along b and 3.93 eV along c.", "Up to 10 eV, the mean ε₂, smoothed by 0.1 eV, has peaks of 4.6 at 4.9 eV, 4.7 at 5.7 eV and 4.9 at 7.0 eV.", "With an empty 5f shell, the real absorption can begin far under HSE06's gap. UO₃'s begins about 1 eV under it (Wei et al., Chem. Sci. 16, 6744, 2025), and uranyl salts absorb from 2.5 eV (Skrodzki et al., Sci. Rep. 8, 11629, 2018), though our HSE06 gives UO₂F₂ a gap of 5.0 eV. If p, d or f levels of uranium form a band edge, spin–orbit coupling mixes them, which can brighten a weak or forbidden transition, though not one that parity forbids, and can shrink the spread between polarisations. r²SCAN misplaces the f levels of uranium, so the transitions from or to them are unreliable.", "Spin–orbit coupling, which is left out, narrows the least direct gap by 0.26 eV, and may move the onsets by as much."]}, "run_times": {"this_property": ["HSE06 single point with band energies (18 atoms, 3×3×3 k-mesh, bands at 7 k-points): 2.2 min on 16 vCPUs (Intel Xeon).", "r²SCAN single point with independent-particle optics (18 atoms, 72 k-points, 36-point k-mesh for the optics, 169 bands, k·p interpolation between the k-points): 97 s on 4 vCPUs (Intel Xeon).", "r²SCAN single point with independent-particle optics (18 atoms, 72 k-points, 1 k-point for the optics, 62 empty bands): 43 s on 4 vCPUs (Intel Xeon).", "Together these used 44 vCPU-minutes."]}}